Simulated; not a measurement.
{"formula": "PdCrO2", "space_group": "R-3m", "property": "the elastic constants, and the bulk, shear and Young's moduli", "method": {"name": "small strains, starting from the crystal as relaxed in MS2", "program": "VASP 6.6.1", "run_in": "MS2", "as_run": ["VASP strained the relaxed crystal, in MS2."], "by_quantity": ["bulk modulus: MS2, Hill's mean"], "in_general": "The cell is strained slightly along each independent direction, its atoms are relaxed, and the elastic constants are read from the stresses, in the ground state's own method and magnetic order. The moduli are Hill's means for a dense polycrystal at 0 K. They say how a perfect crystal gives at first, and nothing of when it yields or breaks. Our DFT code, VASP or ABINIT gives the forces and stresses, and our own scripts fit the constants to them. Outside our DFT code they also relax the atoms, and they correct VASP's stress for its cutoff.", "caveats": ["The ground state's runs didn't search the filling of the open d or f shell, so a state of lower energy, perhaps with a gap, may have been missed.", "In our tests on magnetic metals, MS2's runs in VASP on one structure settled in states up to 0.17 eV per atom apart."]}, "notes": ["VASP strained the relaxed crystal, in MS2."], "structure": {"cell": {"a": 2.912, "c": 18.139}, "sites": [["Pd", "3a", 0, 0, 0], ["Cr", "3b", 0, 0, 0.5], ["O", "6c", 0, 0, 0.1103]], "relaxed_in": "MS2", "starting_structure": "a calculated one from the Materials Project"}, "values": {"bulk_modulus_in_GPa": 192, "shear_modulus_in_GPa": 75, "Young's_modulus_in_GPa": 198}, "notes_on_the_results": {"notes": ["Elastic constants in GPa (atoms relaxed under strains of about 2%, x along a and y in the plane of a and b, averaged over magnetic domains): C₁₁ = 254, C₁₂ = 106, C₁₃ = 144, C₃₃ = 556, C₄₄ = 52.9, C₁₄ = −6.2.", "A polycrystal, by Hill's mean: bulk modulus 192 GPa, shear modulus 74.5 GPa, Young's modulus 198 GPa, Poisson's ratio 0.33."]}, "run_times": {"this_calculation": ["The learned potential PET-OMat, finite-difference Hessian to precondition DFT's relaxation, 9 runs (16 atoms): 9 to 13 s each on 4 vCPUs (AMD EPYC), summing to 1.7 min.", "VASP, MS2 relaxation in a fixed cell for the elastic constants, 9 runs (16 atoms, 891 k-points, spin-polarised): from 54 min (2 steps) to 6.9 h (5 steps) on 32 vCPUs, summing to 28 h.", "Together these used 906 vCPU-hours."]}}